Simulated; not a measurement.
{"series": "on several surfaces: SnMe₄ binds at X–H and loses Me as CH₄", "what_changes": "the surface", "about": "These values are gathered from the members' own records, and the series may have further members that aren't given here. A pair of members is compared in the methods that have both. The methods disagree on it if two put it in opposite orders, each by more than any stated margin, and it's otherwise too close to tell if one is within that margin. Signs are counted likewise. A percentage is null where the mean size is within the margin. Agreement between methods doesn't show that they're right.", "quantities": [{"quantity": "the barrier from the lowest earlier minimum on the surface to the saddle, in eV", "methods_and_checks": [{"for": ["amorphous InGaZnO₄ with 6.9 OH per nm²", "hydroxylated α-Al₂O₃(0001), with 15.3 bridging OH per nm²"], "about": "Plane-wave PAW DFT on slabs in VASP 6.6.1, with no zero-point terms. A learned potential proposed the structures, r²SCAN+rVV10 converged them, and any other method is a single point on those. This sort of step missed our check against measurements. Against 4 measured apparent activation energies, of silanes with silica's OH and of water with Al–CH₃, with zero-point terms added, r²SCAN+rVV10 was off by 0.27 eV on average (31% of their mean size), and too low in 2. On the same structures the error was 0.26 eV (30%) in HSE06-D3(BJ), 0.28 eV (33%) in rev-vdW-DF2, 0.48 eV (56%) in RPBE. Of 5 differences over 0.3 eV between those cases, r²SCAN+rVV10 had the right sign in 3, and was off by 0.45 eV (55%) on average. One reference was measured in supercritical CO₂, and one is our slope through two measured rates. No barrier of a metal precursor, or on a nitride, was checked. As a rough test of energies, one molecule's ligand exchanges in r²SCAN+rVV10 released this share of a whole cycle's measured heat, which includes the film's condensation: 72% for Al₂O₃. These checks, and any counts of repeated searches, are from calculations in our DFT code, another code. On our DFT code's structures for 81 cases, VASP's barriers and energies differed from that code's by a mean 0.016 eV in r²SCAN+rVV10 (1.4% of their mean size), by 0.009 eV or less in HSE06-D3(BJ) and RPBE (under 1%), and by 0.031 eV in rev-vdW-DF2 (3%). In the 38 quickest of 64 cases that were repeated whole, r²SCAN+rVV10's values differed by a median 0.013 eV (1%). But three of those searches ended with another path or site, and had values up to fourfold, or 1.5 eV, apart. RPBE has no dispersion term, so can put a state that dispersion binds, as it does a large adsorbed molecule, far too high. The methods' agreement is therefore also counted without it."}, {"for": ["α-cristobalite SiO₂(101) with 4.9 single silanols per nm²", "β-Si₃N₄(0001) with 6.0 NH₂ and 6.0 NH per nm²"], "about": "Plane-wave PAW DFT on slabs in VASP 6.6.1, with no zero-point terms. A learned potential proposed the structures, r²SCAN+rVV10 converged them, and any other method is a single point on those. This sort of step missed our check against measurements. Against 4 measured apparent activation energies, of silanes with silica's OH and of water with Al–CH₃, with zero-point terms added, r²SCAN+rVV10 was off by 0.27 eV on average (31% of their mean size), and too low in 2. On the same structures the error was 0.26 eV (30%) in HSE06-D3(BJ), 0.28 eV (33%) in rev-vdW-DF2, 0.48 eV (56%) in RPBE. Of 5 differences over 0.3 eV between those cases, r²SCAN+rVV10 had the right sign in 3, and was off by 0.45 eV (55%) on average. One reference was measured in supercritical CO₂, and one is our slope through two measured rates. No barrier of a metal precursor, or on a nitride, was checked. As a rough test of energies, one molecule's ligand exchanges in r²SCAN+rVV10 released this share of a whole cycle's measured heat, which includes the film's condensation: 72% for Al₂O₃. These checks, and any counts of repeated searches, are from calculations in our DFT code, another code. On our DFT code's structures for 81 cases, VASP's barriers and energies differed from that code's by a mean 0.016 eV in r²SCAN+rVV10 (1.4% of their mean size), by 0.009 eV or less in HSE06-D3(BJ) and RPBE (under 1%), and by 0.031 eV in rev-vdW-DF2 (3%). In the 38 quickest of 64 cases that were repeated whole, r²SCAN+rVV10's values differed by a median 0.013 eV (1%). But three of those searches ended with another path or site, and had values up to fourfold, or 1.5 eV, apart. RPBE has no dispersion term, so can put a state that dispersion binds, as it does a large adsorbed molecule, far too high. The methods' agreement is therefore also counted without it. A value “on a cluster” is a hybrid's on the slab, corrected to the named method on a cluster that is cut from it, and so isn't independent of that hybrid's."}], "members": [{"member": "amorphous InGaZnO₄ with 6.9 OH per nm²", "note": "It lies at whichever site of one amorphous patch its own search chose, so a difference from another member can be that of their sites.", "r²SCAN+rVV10": 1.11, "HSE06-D3(BJ)": 1.23, "rev-vdW-DF2": 1.05, "RPBE": 1.12}, {"member": "hydroxylated α-Al₂O₃(0001), with 15.3 bridging OH per nm²", "r²SCAN+rVV10": 1.79, "HSE06-D3(BJ)": 1.89, "rev-vdW-DF2": 1.78, "RPBE": 2.51}, {"member": "α-cristobalite SiO₂(101) with 4.9 single silanols per nm²", "r²SCAN+rVV10": 1.12, "CCSD(T) on a cluster": 1.39, "HSE06-D3(BJ)": 1.23, "rev-vdW-DF2": 1.05, "RPBE": 1.34, "ωB97M-V on a cluster": 1.32}, {"member": "β-Si₃N₄(0001) with 6.0 NH₂ and 6.0 NH per nm²", "r²SCAN+rVV10": 1.84, "CCSD(T) on a cluster": 2.03, "HSE06-D3(BJ)": 1.9, "rev-vdW-DF2": 1.84, "RPBE": 2.27, "ωB97M-V on a cluster": 2.02}], "agreement": {"margin": 0.03, "all methods but RPBE and CCSD(T) on a cluster and ωB97M-V on a cluster": {"on_each_member's_sign": {"agree": 4, "disagree": 0}, "on_each_pair's_order": {"agree": 4, "disagree": 0, "too_close_to_tell": 2}}, "all methods": {"on_each_member's_sign": {"agree": 4, "disagree": 0}, "on_each_pair's_order": {"agree": 4, "disagree": 1, "too_close_to_tell": 1}}, "HSE06-D3(BJ) against r²SCAN+rVV10": {"on_each_member's_sign": {"agree": 4, "disagree": 0}, "on_each_pair's_order": {"agree": 4, "disagree": 0, "too_close_to_tell": 2}, "mean_difference": 0.0975, "mean_absolute_difference_as_percent_of_the_mean_size": 6.7, "mean_absolute_difference_in_changes_between_members_as_percent_of_their_mean_size": 6.6}, "rev-vdW-DF2 against r²SCAN+rVV10": {"on_each_member's_sign": {"agree": 4, "disagree": 0}, "on_each_pair's_order": {"agree": 5, "disagree": 0, "too_close_to_tell": 1}, "mean_difference": -0.035, "mean_absolute_difference_as_percent_of_the_mean_size": 2.4, "mean_absolute_difference_in_changes_between_members_as_percent_of_their_mean_size": 9.1}, "RPBE against r²SCAN+rVV10": {"on_each_member's_sign": {"agree": 4, "disagree": 0}, "on_each_pair's_order": {"agree": 4, "disagree": 1, "too_close_to_tell": 1}, "mean_difference": 0.345, "mean_absolute_difference_as_percent_of_the_mean_size": 23.5, "mean_absolute_difference_in_changes_between_members_as_percent_of_their_mean_size": 81.8}, "CCSD(T) on a cluster against r²SCAN+rVV10": {"on_each_member's_sign": {"agree": 2, "disagree": 0}, "on_each_pair's_order": {"agree": 1, "disagree": 0}, "mean_difference": 0.23, "mean_absolute_difference_as_percent_of_the_mean_size": 15.5, "mean_absolute_difference_in_changes_between_members_as_percent_of_their_mean_size": 11.1}, "ωB97M-V on a cluster against r²SCAN+rVV10": {"on_each_member's_sign": {"agree": 2, "disagree": 0}, "on_each_pair's_order": {"agree": 1, "disagree": 0}, "mean_difference": 0.19, "mean_absolute_difference_as_percent_of_the_mean_size": 12.8, "mean_absolute_difference_in_changes_between_members_as_percent_of_their_mean_size": 2.8}}}, {"quantity": "the largest rise on the whole way from the reactants to the products, any desorption included, in eV", "methods_and_checks": [{"for": ["amorphous InGaZnO₄ with 6.9 OH per nm²", "hydroxylated α-Al₂O₃(0001), with 15.3 bridging OH per nm²"], "about": "Plane-wave PAW DFT on slabs in VASP 6.6.1, with no zero-point terms. A learned potential proposed the structures, r²SCAN+rVV10 converged them, and any other method is a single point on those. This sort of step missed our check against measurements. Against 4 measured apparent activation energies, of silanes with silica's OH and of water with Al–CH₃, with zero-point terms added, r²SCAN+rVV10 was off by 0.27 eV on average (31% of their mean size), and too low in 2. On the same structures the error was 0.26 eV (30%) in HSE06-D3(BJ), 0.28 eV (33%) in rev-vdW-DF2, 0.48 eV (56%) in RPBE. Of 5 differences over 0.3 eV between those cases, r²SCAN+rVV10 had the right sign in 3, and was off by 0.45 eV (55%) on average. One reference was measured in supercritical CO₂, and one is our slope through two measured rates. No barrier of a metal precursor, or on a nitride, was checked. As a rough test of energies, one molecule's ligand exchanges in r²SCAN+rVV10 released this share of a whole cycle's measured heat, which includes the film's condensation: 72% for Al₂O₃. These checks, and any counts of repeated searches, are from calculations in our DFT code, another code. On our DFT code's structures for 81 cases, VASP's barriers and energies differed from that code's by a mean 0.016 eV in r²SCAN+rVV10 (1.4% of their mean size), by 0.009 eV or less in HSE06-D3(BJ) and RPBE (under 1%), and by 0.031 eV in rev-vdW-DF2 (3%). In the 38 quickest of 64 cases that were repeated whole, r²SCAN+rVV10's values differed by a median 0.013 eV (1%). But three of those searches ended with another path or site, and had values up to fourfold, or 1.5 eV, apart. RPBE has no dispersion term, so can put a state that dispersion binds, as it does a large adsorbed molecule, far too high. The methods' agreement is therefore also counted without it."}, {"for": ["α-cristobalite SiO₂(101) with 4.9 single silanols per nm²", "β-Si₃N₄(0001) with 6.0 NH₂ and 6.0 NH per nm²"], "about": "Plane-wave PAW DFT on slabs in VASP 6.6.1, with no zero-point terms. A learned potential proposed the structures, r²SCAN+rVV10 converged them, and any other method is a single point on those. This sort of step missed our check against measurements. Against 4 measured apparent activation energies, of silanes with silica's OH and of water with Al–CH₃, with zero-point terms added, r²SCAN+rVV10 was off by 0.27 eV on average (31% of their mean size), and too low in 2. On the same structures the error was 0.26 eV (30%) in HSE06-D3(BJ), 0.28 eV (33%) in rev-vdW-DF2, 0.48 eV (56%) in RPBE. Of 5 differences over 0.3 eV between those cases, r²SCAN+rVV10 had the right sign in 3, and was off by 0.45 eV (55%) on average. One reference was measured in supercritical CO₂, and one is our slope through two measured rates. No barrier of a metal precursor, or on a nitride, was checked. As a rough test of energies, one molecule's ligand exchanges in r²SCAN+rVV10 released this share of a whole cycle's measured heat, which includes the film's condensation: 72% for Al₂O₃. These checks, and any counts of repeated searches, are from calculations in our DFT code, another code. On our DFT code's structures for 81 cases, VASP's barriers and energies differed from that code's by a mean 0.016 eV in r²SCAN+rVV10 (1.4% of their mean size), by 0.009 eV or less in HSE06-D3(BJ) and RPBE (under 1%), and by 0.031 eV in rev-vdW-DF2 (3%). In the 38 quickest of 64 cases that were repeated whole, r²SCAN+rVV10's values differed by a median 0.013 eV (1%). But three of those searches ended with another path or site, and had values up to fourfold, or 1.5 eV, apart. RPBE has no dispersion term, so can put a state that dispersion binds, as it does a large adsorbed molecule, far too high. The methods' agreement is therefore also counted without it. A value “on a cluster” is a hybrid's on the slab, corrected to the named method on a cluster that is cut from it, and so isn't independent of that hybrid's."}], "members": [{"member": "amorphous InGaZnO₄ with 6.9 OH per nm²", "note": "It lies at whichever site of one amorphous patch its own search chose, so a difference from another member can be that of their sites.", "r²SCAN+rVV10": 1.11, "HSE06-D3(BJ)": 1.23, "rev-vdW-DF2": 1.05, "RPBE": 1.62}, {"member": "hydroxylated α-Al₂O₃(0001), with 15.3 bridging OH per nm²", "r²SCAN+rVV10": 1.79, "HSE06-D3(BJ)": 1.89, "rev-vdW-DF2": 1.78, "RPBE": 2.82}, {"member": "α-cristobalite SiO₂(101) with 4.9 single silanols per nm²", "r²SCAN+rVV10": 1.12, "CCSD(T) on a cluster": 1.39, "HSE06-D3(BJ)": 1.23, "rev-vdW-DF2": 1.05, "RPBE": 1.6, "ωB97M-V on a cluster": 1.32}, {"member": "β-Si₃N₄(0001) with 6.0 NH₂ and 6.0 NH per nm²", "r²SCAN+rVV10": 1.84, "CCSD(T) on a cluster": 2.03, "HSE06-D3(BJ)": 1.9, "rev-vdW-DF2": 1.84, "RPBE": 2.57, "ωB97M-V on a cluster": 2.02}], "agreement": {"margin": 0.03, "all methods but RPBE and CCSD(T) on a cluster and ωB97M-V on a cluster": {"on_each_member's_sign": {"agree": 4, "disagree": 0}, "on_each_pair's_order": {"agree": 4, "disagree": 0, "too_close_to_tell": 2}}, "all methods": {"on_each_member's_sign": {"agree": 4, "disagree": 0}, "on_each_pair's_order": {"agree": 4, "disagree": 1, "too_close_to_tell": 1}}, "HSE06-D3(BJ) against r²SCAN+rVV10": {"on_each_member's_sign": {"agree": 4, "disagree": 0}, "on_each_pair's_order": {"agree": 4, "disagree": 0, "too_close_to_tell": 2}, "mean_difference": 0.0975, "mean_absolute_difference_as_percent_of_the_mean_size": 6.7, "mean_absolute_difference_in_changes_between_members_as_percent_of_their_mean_size": 6.6}, "rev-vdW-DF2 against r²SCAN+rVV10": {"on_each_member's_sign": {"agree": 4, "disagree": 0}, "on_each_pair's_order": {"agree": 5, "disagree": 0, "too_close_to_tell": 1}, "mean_difference": -0.035, "mean_absolute_difference_as_percent_of_the_mean_size": 2.4, "mean_absolute_difference_in_changes_between_members_as_percent_of_their_mean_size": 9.1}, "RPBE against r²SCAN+rVV10": {"on_each_member's_sign": {"agree": 4, "disagree": 0}, "on_each_pair's_order": {"agree": 4, "disagree": 1, "too_close_to_tell": 1}, "mean_difference": 0.687, "mean_absolute_difference_as_percent_of_the_mean_size": 46.9, "mean_absolute_difference_in_changes_between_members_as_percent_of_their_mean_size": 65.4}, "CCSD(T) on a cluster against r²SCAN+rVV10": {"on_each_member's_sign": {"agree": 2, "disagree": 0}, "on_each_pair's_order": {"agree": 1, "disagree": 0}, "mean_difference": 0.23, "mean_absolute_difference_as_percent_of_the_mean_size": 15.5, "mean_absolute_difference_in_changes_between_members_as_percent_of_their_mean_size": 11.1}, "ωB97M-V on a cluster against r²SCAN+rVV10": {"on_each_member's_sign": {"agree": 2, "disagree": 0}, "on_each_pair's_order": {"agree": 1, "disagree": 0}, "mean_difference": 0.19, "mean_absolute_difference_as_percent_of_the_mean_size": 12.8, "mean_absolute_difference_in_changes_between_members_as_percent_of_their_mean_size": 2.8}}}, {"quantity": "the saddle's energy from the gas, in eV", "methods_and_checks": [{"for": ["amorphous InGaZnO₄ with 6.9 OH per nm²", "hydroxylated α-Al₂O₃(0001), with 15.3 bridging OH per nm²"], "about": "Plane-wave PAW DFT on slabs in VASP 6.6.1, with no zero-point terms. A learned potential proposed the structures, r²SCAN+rVV10 converged them, and any other method is a single point on those. This sort of step missed our check against measurements. Against 4 measured apparent activation energies, of silanes with silica's OH and of water with Al–CH₃, with zero-point terms added, r²SCAN+rVV10 was off by 0.27 eV on average (31% of their mean size), and too low in 2. On the same structures the error was 0.26 eV (30%) in HSE06-D3(BJ), 0.28 eV (33%) in rev-vdW-DF2, 0.48 eV (56%) in RPBE. Of 5 differences over 0.3 eV between those cases, r²SCAN+rVV10 had the right sign in 3, and was off by 0.45 eV (55%) on average. One reference was measured in supercritical CO₂, and one is our slope through two measured rates. No barrier of a metal precursor, or on a nitride, was checked. As a rough test of energies, one molecule's ligand exchanges in r²SCAN+rVV10 released this share of a whole cycle's measured heat, which includes the film's condensation: 72% for Al₂O₃. These checks, and any counts of repeated searches, are from calculations in our DFT code, another code. On our DFT code's structures for 81 cases, VASP's barriers and energies differed from that code's by a mean 0.016 eV in r²SCAN+rVV10 (1.4% of their mean size), by 0.009 eV or less in HSE06-D3(BJ) and RPBE (under 1%), and by 0.031 eV in rev-vdW-DF2 (3%). In the 38 quickest of 64 cases that were repeated whole, r²SCAN+rVV10's values differed by a median 0.013 eV (1%). But three of those searches ended with another path or site, and had values up to fourfold, or 1.5 eV, apart. RPBE has no dispersion term, so can put a state that dispersion binds, as it does a large adsorbed molecule, far too high. The methods' agreement is therefore also counted without it."}, {"for": ["α-cristobalite SiO₂(101) with 4.9 single silanols per nm²", "β-Si₃N₄(0001) with 6.0 NH₂ and 6.0 NH per nm²"], "about": "Plane-wave PAW DFT on slabs in VASP 6.6.1, with no zero-point terms. A learned potential proposed the structures, r²SCAN+rVV10 converged them, and any other method is a single point on those. This sort of step missed our check against measurements. Against 4 measured apparent activation energies, of silanes with silica's OH and of water with Al–CH₃, with zero-point terms added, r²SCAN+rVV10 was off by 0.27 eV on average (31% of their mean size), and too low in 2. On the same structures the error was 0.26 eV (30%) in HSE06-D3(BJ), 0.28 eV (33%) in rev-vdW-DF2, 0.48 eV (56%) in RPBE. Of 5 differences over 0.3 eV between those cases, r²SCAN+rVV10 had the right sign in 3, and was off by 0.45 eV (55%) on average. One reference was measured in supercritical CO₂, and one is our slope through two measured rates. No barrier of a metal precursor, or on a nitride, was checked. As a rough test of energies, one molecule's ligand exchanges in r²SCAN+rVV10 released this share of a whole cycle's measured heat, which includes the film's condensation: 72% for Al₂O₃. These checks, and any counts of repeated searches, are from calculations in our DFT code, another code. On our DFT code's structures for 81 cases, VASP's barriers and energies differed from that code's by a mean 0.016 eV in r²SCAN+rVV10 (1.4% of their mean size), by 0.009 eV or less in HSE06-D3(BJ) and RPBE (under 1%), and by 0.031 eV in rev-vdW-DF2 (3%). In the 38 quickest of 64 cases that were repeated whole, r²SCAN+rVV10's values differed by a median 0.013 eV (1%). But three of those searches ended with another path or site, and had values up to fourfold, or 1.5 eV, apart. RPBE has no dispersion term, so can put a state that dispersion binds, as it does a large adsorbed molecule, far too high. The methods' agreement is therefore also counted without it. A value “on a cluster” is a hybrid's on the slab, corrected to the named method on a cluster that is cut from it, and so isn't independent of that hybrid's."}], "members": [{"member": "amorphous InGaZnO₄ with 6.9 OH per nm²", "note": "It lies at whichever site of one amorphous patch its own search chose, so a difference from another member can be that of their sites.", "r²SCAN+rVV10": 0.39, "HSE06-D3(BJ)": 0.45, "rev-vdW-DF2": 0.46, "RPBE": 1.62}, {"member": "hydroxylated α-Al₂O₃(0001), with 15.3 bridging OH per nm²", "r²SCAN+rVV10": 1.28, "HSE06-D3(BJ)": 1.27, "rev-vdW-DF2": 1.33, "RPBE": 2.82}, {"member": "α-cristobalite SiO₂(101) with 4.9 single silanols per nm²", "r²SCAN+rVV10": 0.61, "CCSD(T) on a cluster": 0.85, "HSE06-D3(BJ)": 0.68, "rev-vdW-DF2": 0.62, "RPBE": 1.6, "ωB97M-V on a cluster": 0.77}, {"member": "β-Si₃N₄(0001) with 6.0 NH₂ and 6.0 NH per nm²", "r²SCAN+rVV10": 1.34, "CCSD(T) on a cluster": 1.48, "HSE06-D3(BJ)": 1.34, "rev-vdW-DF2": 1.41, "RPBE": 2.57, "ωB97M-V on a cluster": 1.48}], "agreement": {"margin": 0.03, "all methods but RPBE and CCSD(T) on a cluster and ωB97M-V on a cluster": {"on_each_member's_sign": {"agree": 4, "disagree": 0}, "on_each_pair's_order": {"agree": 6, "disagree": 0}}, "all methods": {"on_each_member's_sign": {"agree": 4, "disagree": 0}, "on_each_pair's_order": {"agree": 4, "disagree": 1, "too_close_to_tell": 1}}, "HSE06-D3(BJ) against r²SCAN+rVV10": {"on_each_member's_sign": {"agree": 4, "disagree": 0}, "on_each_pair's_order": {"agree": 6, "disagree": 0}, "mean_difference": 0.03, "mean_absolute_difference_as_percent_of_the_mean_size": 3.9, "mean_absolute_difference_in_changes_between_members_as_percent_of_their_mean_size": 8.5}, "rev-vdW-DF2 against r²SCAN+rVV10": {"on_each_member's_sign": {"agree": 4, "disagree": 0}, "on_each_pair's_order": {"agree": 6, "disagree": 0}, "mean_difference": 0.05, "mean_absolute_difference_as_percent_of_the_mean_size": 5.5, "mean_absolute_difference_in_changes_between_members_as_percent_of_their_mean_size": 5.7}, "RPBE against r²SCAN+rVV10": {"on_each_member's_sign": {"agree": 4, "disagree": 0}, "on_each_pair's_order": {"agree": 4, "disagree": 1, "too_close_to_tell": 1}, "mean_difference": 1.25, "mean_absolute_difference_as_percent_of_the_mean_size": 137.8, "mean_absolute_difference_in_changes_between_members_as_percent_of_their_mean_size": 46.9}, "CCSD(T) on a cluster against r²SCAN+rVV10": {"on_each_member's_sign": {"agree": 2, "disagree": 0}, "on_each_pair's_order": {"agree": 1, "disagree": 0}, "mean_difference": 0.19, "mean_absolute_difference_as_percent_of_the_mean_size": 19.5, "mean_absolute_difference_in_changes_between_members_as_percent_of_their_mean_size": 13.7}, "ωB97M-V on a cluster against r²SCAN+rVV10": {"on_each_member's_sign": {"agree": 2, "disagree": 0}, "on_each_pair's_order": {"agree": 1, "disagree": 0}, "mean_difference": 0.15, "mean_absolute_difference_as_percent_of_the_mean_size": 15.4, "mean_absolute_difference_in_changes_between_members_as_percent_of_their_mean_size": 2.7}}}, {"quantity": "the adsorption energy, in eV", "methods_and_checks": [{"for": ["amorphous InGaZnO₄ with 6.9 OH per nm²", "hydroxylated α-Al₂O₃(0001), with 15.3 bridging OH per nm²"], "about": "Plane-wave PAW DFT on slabs in VASP 6.6.1, with no zero-point terms. A learned potential proposed the structures, r²SCAN+rVV10 converged them, and any other method is a single point on those. This sort of step missed our check against measurements. Against 4 measured apparent activation energies, of silanes with silica's OH and of water with Al–CH₃, with zero-point terms added, r²SCAN+rVV10 was off by 0.27 eV on average (31% of their mean size), and too low in 2. On the same structures the error was 0.26 eV (30%) in HSE06-D3(BJ), 0.28 eV (33%) in rev-vdW-DF2, 0.48 eV (56%) in RPBE. Of 5 differences over 0.3 eV between those cases, r²SCAN+rVV10 had the right sign in 3, and was off by 0.45 eV (55%) on average. One reference was measured in supercritical CO₂, and one is our slope through two measured rates. No barrier of a metal precursor, or on a nitride, was checked. As a rough test of energies, one molecule's ligand exchanges in r²SCAN+rVV10 released this share of a whole cycle's measured heat, which includes the film's condensation: 72% for Al₂O₃. These checks, and any counts of repeated searches, are from calculations in our DFT code, another code. On our DFT code's structures for 81 cases, VASP's barriers and energies differed from that code's by a mean 0.016 eV in r²SCAN+rVV10 (1.4% of their mean size), by 0.009 eV or less in HSE06-D3(BJ) and RPBE (under 1%), and by 0.031 eV in rev-vdW-DF2 (3%). In the 38 quickest of 64 cases that were repeated whole, r²SCAN+rVV10's values differed by a median 0.013 eV (1%). But three of those searches ended with another path or site, and had values up to fourfold, or 1.5 eV, apart. RPBE has no dispersion term, so can put a state that dispersion binds, as it does a large adsorbed molecule, far too high. The methods' agreement is therefore also counted without it."}, {"for": ["α-cristobalite SiO₂(101) with 4.9 single silanols per nm²", "β-Si₃N₄(0001) with 6.0 NH₂ and 6.0 NH per nm²"], "about": "Plane-wave PAW DFT on slabs in VASP 6.6.1, with no zero-point terms. A learned potential proposed the structures, r²SCAN+rVV10 converged them, and any other method is a single point on those. This sort of step missed our check against measurements. Against 4 measured apparent activation energies, of silanes with silica's OH and of water with Al–CH₃, with zero-point terms added, r²SCAN+rVV10 was off by 0.27 eV on average (31% of their mean size), and too low in 2. On the same structures the error was 0.26 eV (30%) in HSE06-D3(BJ), 0.28 eV (33%) in rev-vdW-DF2, 0.48 eV (56%) in RPBE. Of 5 differences over 0.3 eV between those cases, r²SCAN+rVV10 had the right sign in 3, and was off by 0.45 eV (55%) on average. One reference was measured in supercritical CO₂, and one is our slope through two measured rates. No barrier of a metal precursor, or on a nitride, was checked. As a rough test of energies, one molecule's ligand exchanges in r²SCAN+rVV10 released this share of a whole cycle's measured heat, which includes the film's condensation: 72% for Al₂O₃. These checks, and any counts of repeated searches, are from calculations in our DFT code, another code. On our DFT code's structures for 81 cases, VASP's barriers and energies differed from that code's by a mean 0.016 eV in r²SCAN+rVV10 (1.4% of their mean size), by 0.009 eV or less in HSE06-D3(BJ) and RPBE (under 1%), and by 0.031 eV in rev-vdW-DF2 (3%). In the 38 quickest of 64 cases that were repeated whole, r²SCAN+rVV10's values differed by a median 0.013 eV (1%). But three of those searches ended with another path or site, and had values up to fourfold, or 1.5 eV, apart. RPBE has no dispersion term, so can put a state that dispersion binds, as it does a large adsorbed molecule, far too high. The methods' agreement is therefore also counted without it. A value “on a cluster” is a hybrid's on the slab, corrected to the named method on a cluster that is cut from it, and so isn't independent of that hybrid's."}], "members": [{"member": "amorphous InGaZnO₄ with 6.9 OH per nm²", "note": "It lies at whichever site of one amorphous patch its own search chose, so a difference from another member can be that of their sites.", "r²SCAN+rVV10": -0.73, "HSE06-D3(BJ)": -0.79, "rev-vdW-DF2": -0.59, "RPBE": 0.5}, {"member": "hydroxylated α-Al₂O₃(0001), with 15.3 bridging OH per nm²", "r²SCAN+rVV10": -0.52, "HSE06-D3(BJ)": -0.62, "rev-vdW-DF2": -0.45, "RPBE": 0.31}, {"member": "α-cristobalite SiO₂(101) with 4.9 single silanols per nm²", "r²SCAN+rVV10": -0.5, "CCSD(T) on a cluster": -0.54, "HSE06-D3(BJ)": -0.55, "rev-vdW-DF2": -0.43, "RPBE": 0.27, "ωB97M-V on a cluster": -0.55}, {"member": "β-Si₃N₄(0001) with 6.0 NH₂ and 6.0 NH per nm²", "r²SCAN+rVV10": -0.51, "CCSD(T) on a cluster": -0.55, "HSE06-D3(BJ)": -0.56, "rev-vdW-DF2": -0.43, "RPBE": 0.3, "ωB97M-V on a cluster": -0.54}], "agreement": {"margin": 0.03, "all methods but RPBE and CCSD(T) on a cluster and ωB97M-V on a cluster": {"on_each_member's_sign": {"agree": 4, "disagree": 0}, "on_each_pair's_order": {"agree": 3, "disagree": 0, "too_close_to_tell": 3}}, "all methods": {"on_each_member's_sign": {"agree": 0, "disagree": 4}, "on_each_pair's_order": {"agree": 0, "disagree": 4, "too_close_to_tell": 2}}, "HSE06-D3(BJ) against r²SCAN+rVV10": {"on_each_member's_sign": {"agree": 4, "disagree": 0}, "on_each_pair's_order": {"agree": 3, "disagree": 0, "too_close_to_tell": 3}, "mean_difference": -0.065, "mean_absolute_difference_as_percent_of_the_mean_size": 11.5, "mean_absolute_difference_in_changes_between_members_as_percent_of_their_mean_size": 22.9}, "rev-vdW-DF2 against r²SCAN+rVV10": {"on_each_member's_sign": {"agree": 4, "disagree": 0}, "on_each_pair's_order": {"agree": 3, "disagree": 0, "too_close_to_tell": 3}, "mean_difference": 0.09, "mean_absolute_difference_as_percent_of_the_mean_size": 15.9, "mean_absolute_difference_in_changes_between_members_as_percent_of_their_mean_size": 31.4}, "RPBE against r²SCAN+rVV10": {"on_each_member's_sign": {"agree": 0, "disagree": 4}, "on_each_pair's_order": {"agree": 0, "disagree": 3, "too_close_to_tell": 3}, "mean_difference": 0.91, "mean_absolute_difference_as_percent_of_the_mean_size": 161.1, "mean_absolute_difference_in_changes_between_members_as_percent_of_their_mean_size": 200.0}, "CCSD(T) on a cluster against r²SCAN+rVV10": {"on_each_member's_sign": {"agree": 2, "disagree": 0}, "on_each_pair's_order": {"agree": 0, "disagree": 0, "too_close_to_tell": 1}, "mean_difference": -0.04, "mean_absolute_difference_as_percent_of_the_mean_size": 7.9, "mean_absolute_difference_in_changes_between_members_as_percent_of_their_mean_size": null}, "ωB97M-V on a cluster against r²SCAN+rVV10": {"on_each_member's_sign": {"agree": 2, "disagree": 0}, "on_each_pair's_order": {"agree": 0, "disagree": 0, "too_close_to_tell": 1}, "mean_difference": -0.04, "mean_absolute_difference_as_percent_of_the_mean_size": 7.9, "mean_absolute_difference_in_changes_between_members_as_percent_of_their_mean_size": null}}}, {"quantity": "the reaction energy, in eV", "methods_and_checks": [{"for": ["amorphous InGaZnO₄ with 6.9 OH per nm²", "hydroxylated α-Al₂O₃(0001), with 15.3 bridging OH per nm²"], "about": "Plane-wave PAW DFT on slabs in VASP 6.6.1, with no zero-point terms. A learned potential proposed the structures, r²SCAN+rVV10 converged them, and any other method is a single point on those. This sort of step missed our check against measurements. Against 4 measured apparent activation energies, of silanes with silica's OH and of water with Al–CH₃, with zero-point terms added, r²SCAN+rVV10 was off by 0.27 eV on average (31% of their mean size), and too low in 2. On the same structures the error was 0.26 eV (30%) in HSE06-D3(BJ), 0.28 eV (33%) in rev-vdW-DF2, 0.48 eV (56%) in RPBE. Of 5 differences over 0.3 eV between those cases, r²SCAN+rVV10 had the right sign in 3, and was off by 0.45 eV (55%) on average. One reference was measured in supercritical CO₂, and one is our slope through two measured rates. No barrier of a metal precursor, or on a nitride, was checked. As a rough test of energies, one molecule's ligand exchanges in r²SCAN+rVV10 released this share of a whole cycle's measured heat, which includes the film's condensation: 72% for Al₂O₃. These checks, and any counts of repeated searches, are from calculations in our DFT code, another code. On our DFT code's structures for 81 cases, VASP's barriers and energies differed from that code's by a mean 0.016 eV in r²SCAN+rVV10 (1.4% of their mean size), by 0.009 eV or less in HSE06-D3(BJ) and RPBE (under 1%), and by 0.031 eV in rev-vdW-DF2 (3%). In the 38 quickest of 64 cases that were repeated whole, r²SCAN+rVV10's values differed by a median 0.013 eV (1%). But three of those searches ended with another path or site, and had values up to fourfold, or 1.5 eV, apart. RPBE has no dispersion term, so can put a state that dispersion binds, as it does a large adsorbed molecule, far too high. The methods' agreement is therefore also counted without it."}, {"for": ["α-cristobalite SiO₂(101) with 4.9 single silanols per nm²", "β-Si₃N₄(0001) with 6.0 NH₂ and 6.0 NH per nm²"], "about": "Plane-wave PAW DFT on slabs in VASP 6.6.1, with no zero-point terms. A learned potential proposed the structures, r²SCAN+rVV10 converged them, and any other method is a single point on those. This sort of step missed our check against measurements. Against 4 measured apparent activation energies, of silanes with silica's OH and of water with Al–CH₃, with zero-point terms added, r²SCAN+rVV10 was off by 0.27 eV on average (31% of their mean size), and too low in 2. On the same structures the error was 0.26 eV (30%) in HSE06-D3(BJ), 0.28 eV (33%) in rev-vdW-DF2, 0.48 eV (56%) in RPBE. Of 5 differences over 0.3 eV between those cases, r²SCAN+rVV10 had the right sign in 3, and was off by 0.45 eV (55%) on average. One reference was measured in supercritical CO₂, and one is our slope through two measured rates. No barrier of a metal precursor, or on a nitride, was checked. As a rough test of energies, one molecule's ligand exchanges in r²SCAN+rVV10 released this share of a whole cycle's measured heat, which includes the film's condensation: 72% for Al₂O₃. These checks, and any counts of repeated searches, are from calculations in our DFT code, another code. On our DFT code's structures for 81 cases, VASP's barriers and energies differed from that code's by a mean 0.016 eV in r²SCAN+rVV10 (1.4% of their mean size), by 0.009 eV or less in HSE06-D3(BJ) and RPBE (under 1%), and by 0.031 eV in rev-vdW-DF2 (3%). In the 38 quickest of 64 cases that were repeated whole, r²SCAN+rVV10's values differed by a median 0.013 eV (1%). But three of those searches ended with another path or site, and had values up to fourfold, or 1.5 eV, apart. RPBE has no dispersion term, so can put a state that dispersion binds, as it does a large adsorbed molecule, far too high. The methods' agreement is therefore also counted without it. A value “on a cluster” is a hybrid's on the slab, corrected to the named method on a cluster that is cut from it, and so isn't independent of that hybrid's."}], "members": [{"member": "amorphous InGaZnO₄ with 6.9 OH per nm²", "note": "It lies at whichever site of one amorphous patch its own search chose, so a difference from another member can be that of their sites.", "r²SCAN+rVV10": -1.4, "HSE06-D3(BJ)": -1.38, "rev-vdW-DF2": -1.25, "RPBE": -0.42}, {"member": "hydroxylated α-Al₂O₃(0001), with 15.3 bridging OH per nm²", "r²SCAN+rVV10": -1.03, "HSE06-D3(BJ)": -1.07, "rev-vdW-DF2": -0.92, "RPBE": 0.07}, {"member": "α-cristobalite SiO₂(101) with 4.9 single silanols per nm²", "r²SCAN+rVV10": -1.3, "CCSD(T) on a cluster": -1.36, "HSE06-D3(BJ)": -1.31, "rev-vdW-DF2": -1.23, "RPBE": -0.69, "ωB97M-V on a cluster": -1.34}, {"member": "β-Si₃N₄(0001) with 6.0 NH₂ and 6.0 NH per nm²", "r²SCAN+rVV10": -0.66, "CCSD(T) on a cluster": -0.8, "HSE06-D3(BJ)": -0.75, "rev-vdW-DF2": -0.6, "RPBE": 0.01, "ωB97M-V on a cluster": -0.76}], "agreement": {"margin": 0.03, "all methods but RPBE and CCSD(T) on a cluster and ωB97M-V on a cluster": {"on_each_member's_sign": {"agree": 4, "disagree": 0}, "on_each_pair's_order": {"agree": 5, "disagree": 0, "too_close_to_tell": 1}}, "all methods": {"on_each_member's_sign": {"agree": 2, "disagree": 1, "too_close_to_tell": 1}, "on_each_pair's_order": {"agree": 4, "disagree": 2}}, "HSE06-D3(BJ) against r²SCAN+rVV10": {"on_each_member's_sign": {"agree": 4, "disagree": 0}, "on_each_pair's_order": {"agree": 6, "disagree": 0}, "mean_difference": -0.03, "mean_absolute_difference_as_percent_of_the_mean_size": 3.6, "mean_absolute_difference_in_changes_between_members_as_percent_of_their_mean_size": 14.5}, "rev-vdW-DF2 against r²SCAN+rVV10": {"on_each_member's_sign": {"agree": 4, "disagree": 0}, "on_each_pair's_order": {"agree": 5, "disagree": 0, "too_close_to_tell": 1}, "mean_difference": 0.0975, "mean_absolute_difference_as_percent_of_the_mean_size": 8.9, "mean_absolute_difference_in_changes_between_members_as_percent_of_their_mean_size": 12.4}, "RPBE against r²SCAN+rVV10": {"on_each_member's_sign": {"agree": 2, "disagree": 1, "too_close_to_tell": 1}, "on_each_pair's_order": {"agree": 4, "disagree": 2}, "mean_difference": 0.84, "mean_absolute_difference_as_percent_of_the_mean_size": 76.5, "mean_absolute_difference_in_changes_between_members_as_percent_of_their_mean_size": 71.5}, "CCSD(T) on a cluster against r²SCAN+rVV10": {"on_each_member's_sign": {"agree": 2, "disagree": 0}, "on_each_pair's_order": {"agree": 1, "disagree": 0}, "mean_difference": -0.1, "mean_absolute_difference_as_percent_of_the_mean_size": 10.2, "mean_absolute_difference_in_changes_between_members_as_percent_of_their_mean_size": 12.5}, "ωB97M-V on a cluster against r²SCAN+rVV10": {"on_each_member's_sign": {"agree": 2, "disagree": 0}, "on_each_pair's_order": {"agree": 1, "disagree": 0}, "mean_difference": -0.07, "mean_absolute_difference_as_percent_of_the_mean_size": 7.1, "mean_absolute_difference_in_changes_between_members_as_percent_of_their_mean_size": 9.4}}}]}